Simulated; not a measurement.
{"formula": "La6NiRu2", "space_group": "C2/m", "property": "plasma frequency and Fermi velocity", "method": {"name": "r²SCAN", "program": "The DFT code and BoltzTraP2 26.3.1", "known_error": "In our tests on 28 metals, its plasma frequencies missed the measured ones by 13% in the median and were mostly too high, most of all in the magnets Fe and FeSn, at 1.7 and 2.6 times the measured."}, "notes": ["BoltzTraP2 interpolated the bands from 1574 irreducible k-points. The sums over the Fermi surface are at 300 K, without spin–orbit coupling. The plasma frequency is Drude's, unscreened. All electrons are taken to have one mean free path λ, which isn't calculated. Correlations that make electrons heavier are left out.", "These are the figures of the magnetic order that is given, and can change much with that order."], "caution": "The crystal's structure or ground state is in some doubt; see the notes after the results.", "values": {"plasma_frequency_eV": 2.71, "rms_fermi_velocity_1e5_m_per_s": 3.19, "resistivity_times_mean_free_path_1e-16_ohm_m2": 23.1, "lowest_plasma_frequency_eV": 2.14, "highest_plasma_frequency_eV": 3.01, "resistivity_times_mean_free_path_along_best_axis_1e-16_ohm_m2": 19.1, "resistivity_times_mean_free_path_along_worst_axis_1e-16_ohm_m2": 35.1, "spin_polarisation_of_current_percent": 10}, "structure": {"cell": {"a": 17.151, "b": 4.232, "c": 7.837, "beta": 96.92}, "sites": [["La", "4i", 0.1655, 0, 0.0885], ["La", "4i", 0.1671, 0, 0.5755], ["La", "4i", 0.494, 0, 0.7528], ["Ni", "2a", 0, 0, 0], ["Ru", "4i", 0.3395, 0, 0.6732]], "relaxed_in": "r²SCAN", "starting_structure": "a calculated one from the Alexandria database"}, "ground_state": {"method": "r²SCAN", "program": "dft", "energy_above_hull_meV_per_atom": 41, "magnetic_order": "ferromagnetic", "kind_of_order_is_decided_in_this_method": false}, "notes_on_the_results": {"notes": ["The plasma frequency is 3.01 eV along b, 2.88 at 28° from [101] and 2.14 at 13° from [10−1], with a root mean square of 2.71.", "The resistivity times λ is 19.1 × 10⁻¹⁶ Ω m² along b, 20.4 at 29° from [101] and 35.1 at 12° from [10−1], with a harmonic mean of 23.1.", "The mean plasma frequency is 2.01 eV for the majority spin and 1.82 eV for the minority spin, which add in squares. In these sums the two spins have 0.49 and 0.37 states per eV and atom, with root-mean-square velocities of 3.14 and 3.25 × 10⁵ m/s. With one relaxation time, the current's spin polarisation is 10%, in favour of the majority spin.", "The remaining notes are on the crystal's structure and ground state.", "The magnetic order is undecided, since the lowest states are too close to rank with confidence. DFT often gives a metal weak moments that the real one lacks, so this one's may not be real."]}, "run_times": {"this_property": ["r²SCAN single point with band energies, 9 runs (9 atoms, 360 k-points, spin-polarised): from 71 s (bands at 80 k-points) to 96 s (bands at 320 k-points) on 16 vCPUs (AMD EPYC), summing to 13 min.", "BoltzTraP2, band interpolation and Boltzmann transport, 4 runs (9 atoms, 14 bands): from 4 s (80 irreducible k-points) to 15 s (1,574 irreducible k-points) on 4 vCPUs (AMD EPYC), summing to 28 s.", "Together these used 3.5 vCPU-hours."]}}